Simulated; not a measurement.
{"formula": "SrMgIrO6", "space_group": "P312", "property": "relaxed structure and formation energy", "method": {"name": "r²SCAN", "program": "Our DFT code, and our DFT code for spin–orbit coupling, in r²SCAN's locally collinear form", "known_error": "On oxides and halides in our tests, it missed measured formation enthalpies by 0.07 eV per atom and volumes by 1% on average. Its competing phases and elements may have used any of our builds. Put on one zero, their energies agreed within 0.13 meV per atom in nine of ten, but about one magnetic run in fifty ended in another state."}, "notes": ["A learned potential took the relaxation's first steps, and DFT finished it. No distortion of lower symmetry was looked for, except any that an order of spins or orbitals brings, so the crystal may be unstable against one.", "The values with spin–orbit coupling rest on a further run, with no atom moved and the spins started along c. All the others leave it out. In our tests on six compounds, our DFT code and VASP differed by 0.01 eV per atom on average in the coupling's effect on the formation energy.", "The hull is built from a list of measured and predicted phases of these elements, in the same method. Most of those were relaxed by a learned potential and then loosely by DFT, which in a few left the potential's cell as it was.", "In our tests the cohesive energies of 22 transition metals missed by 0.4 eV per atom on average, and a compound carries its elements' errors in proportion.", "The states at the Fermi level are averaged over about 0.1 eV.", "The formation energy is relative to fcc Sr (ferromagnetic in r²SCAN, unlike the real metal; the moments lower that metal by about 8 meV per Sr atom), hcp Mg, fcc Ir and O₂ molecules.", "Our list of phases has no other structure of this formula, so none was compared.", "Without a U, r²SCAN can turn an insulating oxide or halide with moments into a metal.", "The magnetic orders were compared without spin–orbit coupling, which is strong on Ir, and can change which is lowest.", "r²SCAN can give a metal moments that are too large, or that the real one lacks, and can choose the wrong order."], "caution": "Some of these results are doubtful; see the notes after them.", "structure": {"cell": {"a": 5.207, "c": 5.3}, "sites": [["Sr", "1a", 0, 0, 0], ["Mg", "1d", "1/3", "2/3", 0.5], ["Ir", "1f", "2/3", "1/3", 0.5], ["O", "6l", 0.387, 0.0261, 0.7005]], "relaxed_in": "r²SCAN", "before_relaxation": {"source": "a calculated one from the Alexandria database", "space_group": "P312", "cell": {"a": 5.273, "c": 5.362}, "sites": [["Sr", "1a", 0, 0, 0], ["Mg", "1d", "1/3", "2/3", 0.5], ["Ir", "1f", "2/3", "1/3", 0.5], ["O", "6l", 0.3839, 0.0256, 0.7004]]}}, "values": {"formation_energy_eV_per_atom": -1.626, "energy_above_hull_meV_per_atom": 167, "cohesive_energy_eV_per_atom": 4.7, "band_gap_eV": 0.0, "states_at_fermi_level_per_eV_per_atom": 0.3, "unenhanced_sommerfeld_coefficient_mJ_per_K2_per_mol_of_atoms": 0.72, "density_g_per_cm3": 5.34, "volume_Å3_per_atom": 13.83, "magnetic_order": "ferromagnetic", "kind_of_order_is_decided_in_this_method": false, "net_moment_μB_per_formula_unit": 0.99, "formation_energy_with_spin_orbit_eV_per_atom": -1.637, "band_gap_with_spin_orbit_eV": 0.0, "states_at_fermi_level_with_spin_orbit_per_eV_per_atom": 0.4, "dimensions_of_bonding": 3, "is_polar": false, "nearest_neighbours_Å": {"Ir–O": 1.87, "Mg–O": 2.05, "Sr–O": 2.52}, "neighbours": {"Sr": "6 O at 2.52 Å [SrO₆ octahedron, angles 84 to 99°]", "Mg": "6 O at 2.05 Å [MgO₆ octahedron, angles 75 to 95°]", "Ir": "6 O at 1.87 Å [IrO₆ octahedron, angles 84 to 95°]", "O": "1 Ir at 1.87 Å, 1 Mg at 2.05 Å and 1 Sr at 2.52 Å"}, "shortest_distances_of_other_pairs_Å": {"Mg–Ir": 3.01}, "lowest_mixture_of_other_formulas": [{"formula": "Sr2MgIrO6", "space_group": "Fm-3m", "share_of_atoms": 0.556, "formation_energy_eV_per_atom": -2.317, "structure_is_from": "the Materials Project"}, {"formula": "MgIr2O6", "space_group": "P4_2/mnm", "share_of_atoms": 0.25, "formation_energy_eV_per_atom": -1.348, "structure_is_by_analogy": true}, {"formula": "O2", "space_group": "C2/m", "share_of_atoms": 0.139, "formation_energy_eV_per_atom": -0.028, "structure_is_from": "the Materials Project"}, {"formula": "MgO", "space_group": "Fm-3m", "share_of_atoms": 0.056, "formation_energy_eV_per_atom": -2.973, "structure_is_from": "the Materials Project"}], "energy_above_that_mixture_meV_per_atom": 167}, "notes_on_the_results": {"notes": ["Through its 6 O, Sr shares corners with 6 Mg and 6 Ir. Through its 6 O, Mg shares edges with 3 Ir, and corners with 6 Sr. Through its 6 O, Ir shares edges with 3 Mg, and corners with 6 Sr.", "The magnetic order is undecided, since the lowest states are too close to rank with confidence.", "The Ir ions lie on a symmetry axis and, by a rough count from the net moment, may have their d level partly filled. Uniform strains that split it led to no clearly lower state, but no run started from a Jahn–Teller distortion that alternates from ion to ion. So r²SCAN could have missed a gap that needs such a distortion, or an order of the orbitals or charges.", "The run with the coupling was started afresh, and also from larger moments. The starts ended within 0.1 meV per atom of each other, and the first is given.", "With spin–orbit coupling, Ir's spin density can point many ways within each atom, and r²SCAN has no unique form for that. The run with it takes the locally collinear form, which follows the spin's direction at each point. The gap and Ir's spin can depend strongly on that choice, and on the code. The projected form, which is our DFT code's default and takes only the spin along one axis, tends to give narrower gaps, and the multicollinear form wider ones. None is known to be the most accurate. We haven't tested this form's energies or densities of states against another code."]}, "run_times": {"relaxation_and_ground_state": ["The learned potential PET-MAD, first guess at the structure, which DFT may not use (9 atoms): 14 s on 4 vCPUs (AMD EPYC).", "Our DFT code, r²SCAN single point, 9 runs (9 atoms): from 8 s (81 k-points, spin-polarised) to 27 s (392 k-points, spin-polarised, light settings) on 4 vCPUs, summing to 2.6 min.", "Our DFT code, r²SCAN single point, 8 runs (spin-polarised): from 11 s (18 atoms, 196 k-points, light settings) to 2.5 min (36 atoms, 360 k-points) on 16 vCPUs, summing to 4.7 min.", "Our DFT code, r²SCAN relaxation, 4 runs (spin-polarised): from 12 s (9 atoms, 7×7×7 k-mesh, 5 steps) to 86 s (36 atoms, 72 k-points, 6 steps) on 16 vCPUs (AMD EPYC), summing to 2.4 min.", "Our DFT code, r²SCAN single point with band energies, 2 runs (9 atoms, 1,440 k-points, spin-polarised): 14 s (bands at 15 k-points) and 25 s (bands at 249 k-points) on 16 vCPUs (AMD EPYC).", "Our DFT code, r²SCAN single point (9 atoms, 6×6×6 k-mesh, with the density of states on a finer mesh, spin-polarised): 2.1 min on 4 vCPUs (Intel Xeon).", "Our DFT code, r²SCAN+SOC single point, 2 runs (9 atoms, 6×6×6 k-mesh, with the density of states on a finer mesh): 3.3 to 3.7 min each on 4 vCPUs (Intel Xeon).", "Together these used 2.9 vCPU-hours."]}}